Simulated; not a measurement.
{"formula": "CsKYb2P2", "space_group": "P4mm", "property": "orbital make-up of the electronic states", "method": {"name": "r²SCAN+rVV10, with Löwdin's projections of the states", "program": "our DFT code", "known_error": "In our tests on 61 crystals, our DFT code and VASP agreed within 0.05 eV on a centre and 1 point on a share nine times in ten, but another choice of orbitals often changes a share by 10 to 60% of itself, and typically moves a centre by 0.1 eV, or by 0.3 for an early metal's d and 0.7 for a metal's p."}, "notes": ["Our DFT code projects the states on free atoms' orbitals, made orthogonal by Löwdin's method, and our own script averages over energy, so counts and shares are approximate.", "A shell's centre is the mean energy of the middle 80% of its filled states, over all its element's atoms, and its marks are the means around their 10% and 90% points. Its count includes its share of the bonds, so a formally empty shell has one too.", "Energies are from the valence-band top, and states are counted down to −12 eV, or −17 for Cs 5p, K 3p, Yb 5d and P 3p. A shell may have gaps between its marks, so its centre is a mean and needn't be a level. Weight in a distant band can pull a mark far out, and the centre too.", "The shares of the highest filled and the lowest empty state are means over any states that are degenerate with them. Those within 0.3 eV can differ, since a flatter band nearby can outweigh that state.", "The rest of the states lies in shells that aren't named, such as most elements' outer s, or in no orbital, as between the atoms. At the lowest empty state it is so large that the named shells are a poor description. Most metals' empty p shells aren't projected on, so their neighbours' counts and shares take in part of that weight.", "The empty d shell of Cs isn't projected on, so the other atoms' shares take in part of that weight.", "The d shell of Yb is wide enough to take in part of the neighbours' states, so its weight in the filled states can be too high.", "These states are calculated without spin–orbit coupling, which would split Cs 5p and Yb 4f, and could mix or swap the make-up of the band edges.", "The remaining notes are on the crystal's structure and ground state.", "r²SCAN binds trivalent Yb too weakly, by about 0.6 eV for each Yb atom beyond its usual error, and divalent YbCl₂ by 0.4, in our tests against measurement.", "r²SCAN puts ytterbium's filled 4f states too high, so the real gap may be much wider than r²SCAN's."], "structure": {"cell": {"a": 4.939, "c": 7.839}, "sites": [["Cs", "1a", 0, 0, 0], ["K", "1b", 0.5, 0.5, 0.2454], ["Yb", "2c", 0.5, 0, 0.6197], ["P", "1a", 0, 0, 0.4453], ["P", "1b", 0.5, 0.5, 0.8003]], "relaxed_in": "r²SCAN+rVV10", "starting_structure": "a calculated one from the Open Quantum Materials Database"}, "values": {"filled_shells": {"Cs 5p": {"electrons_per_atom": 5.9, "centre_eV": -10.79, "lower_mark_eV": -11.1, "upper_mark_eV": -10.1}, "K 3p": {"electrons_per_atom": 6.0, "centre_eV": -16.45, "lower_mark_eV": -16.5, "upper_mark_eV": -16.4}, "Yb 5d": {"electrons_per_atom": 1.6, "centre_eV": null, "lower_mark_eV": null, "upper_mark_eV": -1.7}, "Yb 4f": {"electrons_per_atom": 13.8, "centre_eV": -0.09, "lower_mark_eV": -0.2, "upper_mark_eV": 0.0}, "P 3p": {"electrons_per_atom": 4.2, "centre_eV": -2.64, "lower_mark_eV": -3.7, "upper_mark_eV": -2.2}}, "shares_within_0.3_eV_of_the_valence_band_top_percent": {"Yb 4f": 98, "Yb 5d": 1, "the rest": 1}, "shares_within_0.3_eV_of_the_conduction_band_bottom_percent": {"Yb 5d": 54, "Yb 4f": 9, "P 3p": 3, "the rest": 34}, "shares_of_the_highest_filled_state_percent": {"Yb 4f": 97, "P 3p": 2, "Yb 5d": 1, "the rest": 1}, "shares_of_the_lowest_empty_state_percent": {"Yb 5d": 53, "Yb 4f": 1, "P 3p": 1, "the rest": 45}}, "ground_state": {"method": "r²SCAN+rVV10", "program": "our DFT code", "energy_above_hull_meV_per_atom": 67, "magnetic_order": "none"}, "notes_on_the_results": {"notes": ["Part of Yb 5d lies far down, among the s bands, which pull its lower mark down to −10.3 eV, and can pull its centre too, which comes out at −4.25 eV, so neither is given as a value.", "The highest energy at which Cs 5p holds most of the states is −10.60 eV, with no empty range between that and the next filled states. The highest energy at which K 3p holds most of the states is −16.40 eV, and the next band begins 5.10 eV above that.", "The remaining notes are on the crystal's structure and ground state.", "Spin–orbit coupling takes the ground state's density of states at the Fermi level from 0.00 to 0.79 per eV per atom."]}, "run_times": {"this_property": ["Our DFT code, r²SCAN+rVV10 single point with density of states (6 atoms, 144 k-points, 847-point k-mesh for the density of states): 32 s on 16 vCPUs (Intel Xeon)."]}}